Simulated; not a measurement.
{"formula": "Ba5Sb2", "space_group": "C2/c", "property": "relaxed structure and formation energy", "method": {"name": "r²SCAN+rVV10", "program": "dft", "known_error": "On compounds with a large volume per atom in our tests, it missed measured formation enthalpies by 0.06 eV per atom and volumes by 1.7% on average. Its competing phases and elements may have used any of our builds. Put on one zero, their energies agreed within 0.13 meV per atom in nine of ten, but about one magnetic run in fifty ended in another state."}, "notes": ["A learned potential took the relaxation's first steps, and DFT finished it. No distortion of lower symmetry was looked for, except any that an order of spins or orbitals brings, so the crystal may be unstable against one.", "The values with spin–orbit coupling rest on a further run, with no atom moved and the spins started along c. All the others leave it out.", "The hull is built from a list of measured and predicted phases of these elements, in the same method. Most of those were relaxed by a learned potential and then loosely by DFT, which in a few left the potential's cell as it was.", "A label such as Ba1 counts that element's sites, in the structure's order.", "The formation energy is relative to bcc Ba and rhombohedral Sb.", "Our list of phases has no other structure of this formula, so none was compared.", "r²SCAN+rVV10 can choose the wrong magnetic order, or give one to a crystal that really has none."], "caution": "Some of these results are doubtful; see the notes after them.", "structure": {"cell": {"a": 18.626, "b": 7.759, "c": 9.26, "beta": 97.64}, "sites": [["Ba", "4e", 0, 0.1036, 0.25], ["Ba", "8f", 0.088, 0.3864, 0.9247], ["Ba", "8f", 0.2219, 0.0828, 0.3206], ["Sb", "8f", 0.1067, 0.1888, 0.5869]], "relaxed_in": "r²SCAN+rVV10", "before_relaxation": {"source": "a calculated one from the Alexandria database", "space_group": "C2/c", "cell": {"a": 18.831, "b": 7.833, "c": 9.337, "beta": 97.46}, "sites": [["Ba", "4e", 0, 0.0964, 0.25], ["Ba", "8f", 0.0893, 0.3859, 0.9233], ["Ba", "8f", 0.2205, 0.0787, 0.3203], ["Sb", "8f", 0.1058, 0.1953, 0.5839]]}}, "values": {"formation_energy_eV_per_atom": -0.937, "energy_above_hull_meV_per_atom": 25, "cohesive_energy_eV_per_atom": 3.33, "band_gap_eV": 0.13, "gap_is_direct": false, "least_direct_gap_eV": 0.15, "density_g_per_cm3": 4.66, "volume_Å3_per_atom": 47.37, "magnetic_order": "ferrimagnetic", "kind_of_order_is_decided_in_this_method": false, "net_moment_μB_per_formula_unit": 0.0, "formation_energy_with_spin_orbit_eV_per_atom": -0.939, "band_gap_with_spin_orbit_eV": 0.12, "dimensions_of_bonding": 3, "is_polar": false, "nearest_neighbours_Å": {"Ba–Sb": 3.49}, "neighbours": {"Ba1": "4 Sb (2 at 3.49 and 2 at 3.53 Å) and 8 Ba at 4.10 to 4.50 Å", "Ba2": "3 Sb (1 at 3.54, 1 at 3.62 and 1 at 3.93 Å) and 8 Ba at 4.12 to 4.59 Å [1 more Sb at 4.71 Å]", "Ba3": "3 Sb (1 at 3.53, 1 at 3.57 and 1 at 3.65 Å) and 7 Ba at 4.10 to 4.59 Å", "Sb": "8 Ba at 3.49 to 3.93 Å [1 more Ba at 4.71 Å]"}, "lowest_mixture_of_other_formulas": [{"formula": "Ba5Sb3", "space_group": "P6_3/mcm", "share_of_atoms": 0.762, "formation_energy_eV_per_atom": -1.262, "structure_is_from": "the Materials Project"}, {"formula": "Ba", "share_of_atoms": 0.238}], "energy_above_that_mixture_meV_per_atom": 25}, "notes_on_the_results": {"notes": ["The relaxed crystal is itself among the listed phases, one from Alexandria.", "The magnetic order is undecided, since a rougher run with opposed spins, which are slight within the atomic spheres, ended near or below parallel spins and wasn't followed up.", "In its magnetic order, a distortion shifts atoms by up to 0.04 Å, which is averaged out in the structure that is given.", "The band gap is indirect, from a point near k = (0.12, 0.15, −0.28) to a point near k = (0.25, 0, −0.47). At their nearest, the two edges' k-points lie 0.18 Å⁻¹ apart. Both edges of the gap belong to the spin of the positive moments. The least direct gap within one spin lies at a point near k = (0.21, 0.01, −0.43). Here k is in the reciprocal axes of the conventional cell.", "Spin–orbit coupling changes the gap by at most a third, and on average narrows the direct gaps by under a third of the least one, so the bands are taken not to be inverted by it.", "In r²SCAN+rVV10, a gap as narrow as this crystal's is often half the real one, or less."]}, "run_times": {"relaxation_and_ground_state": ["The learned potential PET-MAD, first guess at the structure, which DFT may not use (14 atoms): 10 s on 4 vCPUs (Intel Xeon).", "r²SCAN+rVV10 single point (14 atoms, 18 k-points, spin-polarised): 27 s on 4 vCPUs (Intel Xeon 6975P-C).", "r²SCAN+rVV10 relaxation (14 atoms, 60 k-points, spin-polarised, 7 steps): 5 s on one H100 GPU.", "r²SCAN+rVV10 relaxation, 2 runs (14 atoms, 162 k-points, spin-polarised, 2 steps): 31 to 41 s each on 16 vCPUs (AMD EPYC).", "r²SCAN+rVV10 single point, 54 runs (light settings): from 10 s (14 atoms, 90 k-points) to 2.1 min (14 atoms, 90 k-points, spin-polarised) on 16 vCPUs (AMD EPYC), summing to 60 min.", "r²SCAN+rVV10 relaxation, 7 runs (14 atoms, spin-polarised): from 34 s (60 k-points, 2 steps) to 3.1 min (162 k-points, 2 steps) on 16 vCPUs (AMD EPYC), summing to 12 min.", "r²SCAN+rVV10 relaxation, 3 runs (14 atoms, spin-polarised): from 9.4 min (60 k-points, 3 steps) to 30 min (160 k-points, 2 steps) on 32 vCPUs, summing to 68 min.", "r²SCAN+rVV10 single point with band energies, 4 runs (14 atoms, spin-polarised): from 33 s (24 k-points, bands at 17 k-points) to 94 s (60 k-points, bands at 79 k-points) on 16 vCPUs (AMD EPYC), summing to 4.4 min.", "r²SCAN+rVV10+SOC single point with band energies, 2 runs (14 atoms, 24 k-points): 74 s (bands at 17 k-points) and 83 s (with a search for the band edges over many further k-points) on 16 vCPUs (AMD EPYC).", "Together these used 58 vCPU-hours and 5 s of an H100."]}}